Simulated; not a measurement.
{"material": "Immm Ti₃B₄(001) on P-6m2 WC(10-10)", "family": "joints between two conductors", "design": {"substrate": "WC", "film": "Ti3B4", "fit": 1}, "method": "One abrupt interface between two stoichiometric slabs in vacuum, at 0 K, with the film strained to the substrate. Indices are on the axes of each space group's standard setting. Each crystal was relaxed beforehand in r²SCAN+rVV10 in VASP. The learned potential PET-MAD ranked its faces and endings, and with D3 chose the arrangement, and but for magnetic metals and some other magnets set the film's thinning and inner displacements and each slab's far face, which DFT holds as they are. r²SCAN+rVV10 in our DFT code (PAW, 480 eV, dipole correction) relaxed up to 6 Å on each side of the interface, and the same atoms of each slab alone, for up to three pairs of endings. The values are those of the pair with the highest work of separation less the cost of its two cuts, which is the potential's less what the bare slabs gain in DFT.", "check_against_measurements": {"summary": "The works were compared with published values for 30 pairs. The 6 pairs of solid elements, whose values rest on estimated surface energies, were 0.27 J/m² off (root mean square), but the 24 of a metal on a carbide, nitride or boride, mostly measured as liquid drops and then raised by 28% (the median by which the solid metals' calculated surface energies exceed their liquids' measured surface tensions), were 1.3 J/m² too high on average, and their differences hardly beat predicting none (1.15 against 1.26 J/m²). The work functions of 41 faces, nearly all of elements, were 0.31 eV off, and 0.11 eV too low on average. Works between other compounds, and the distance, are unchecked. About a fifth of the library was added after this comparison: most of its magnets, ordered alloys and semimetals, every crystal of over 24 atoms, and those with Pr, Nd or a noble gas.", "properties": {"work of separation": {"bar": "missed, with an error in a change of 1.18 J/m², against a bar of 0.45 and 1.44 for predicting no change", "least_change_taken_as_resolved": "1.45 J/m²"}, "contact potential": {"bar": "missed, with an error in a change of 0.41 eV, against a bar of 0.30 and 0.82 for predicting no change", "least_change_taken_as_resolved": "0.45 eV"}}}, "warnings": ["Nothing tests how far the two crystals would react in time, or whether this interface could be grown. Other faces, endings or oxygen contents can give very different values."], "substrate": {"formula": "WC", "space_group": "P-6m2", "lattice_lengths_A": [2.905, 2.905, 2.833], "face": "(10-10)", "cells_in_the_ending": 1, "outer_planes_before_relaxing": "C, W at 0.8 Å, C at 2.5 Å", "on_the_relaxed_bare_face": "each element's outermost atom lies at a depth of 0.0 Å for C and 0.6 Å for W", "bare_work_function_eV": 5.5}, "film": {"formula": "Ti3B4", "space_group": "Immm", "lattice_lengths_A": [3.033, 3.254, 13.715], "face": "(001)", "cells_in_the_ending": 1, "outer_planes_before_relaxing": "Ti, B at 0.7 Å, B at 1.7 Å, Ti at 2.5 Å", "on_the_relaxed_bare_face": "each element's outermost atom lies at a depth of 0.0 Å for Ti and 0.7 Å for B", "note": "The lattice lengths are the unstrained crystal's, and the bare levels the strained film's.", "bare_work_function_eV": 3.73}, "fit": "9 cells of Ti₃B₄(001) on 11 of WC(10-10), with [100] along [1-211], in 90.5 Å² and 236 atoms; the film is strained by +1.8% and +0.1% in the plane and −0.3% along its normal", "values": {"work_of_separation_J_per_m2": 4.22, "shortest_distance_across_A": 1.72, "contact_potential_eV": -1.77}, "standard_errors": {}, "definitions": {"work_of_separation_J_per_m2": "The energy to part the interface into two relaxed slabs, with the film still strained.", "shortest_distance_across_A": "The shortest distance between an atom of the substrate and one of the film.", "contact_potential_eV": "The film's work function less the substrate's, on the bare faces that join."}, "search": ["the learned potential PET-MAD, with D3's dispersion, relaxed 32 placings, and has a work of separation of 4.66 J/m² for this one", "WC ends, before relaxing and in one cell of its face, in C, W at 0.8 Å, C at 2.5 Å", "Ti₃B₄ ends, before relaxing and in one cell of its face, in Ti, B at 0.7 Å, B at 1.7 Å, Ti at 2.5 Å"], "other_endings": [], "bonding": "shortest distance across 1.72 Å (B–C, the film's atom first); contacts within 1.17 times their covalent radii and 0.7 Å of both atoms' shortest: B–C 1.1 per nm² at 1.72 Å, Ti–C 16.6 per nm² at 2.02–2.64 Å, Ti–W 4.4 per nm² at 2.65–2.72 Å", "structure": {"cell_A": [[2.833, 8.715, 0.0], [-8.499, 5.81, 0.0], [0.0, 0.0, 38.4]], "symbols": "W C W C W C W C W C W C W C W C W C W C W C W C W C W C W C W C W C W C W C W C W C W C W C W C W C W C W C W C W C W C W C W C W C W C W C W C W C W C W C W C W C W C W C W C W C W C W C W C W C W C W C W C W C W C W C Ti B B Ti B B Ti Ti B B Ti B B Ti Ti B B Ti B B Ti Ti B B Ti B B Ti Ti B B Ti B B Ti Ti B B Ti B B Ti Ti B B Ti B B Ti Ti B B Ti B B Ti Ti B B Ti B B Ti Ti B B Ti B B Ti Ti B B Ti B B Ti Ti B B Ti B B Ti Ti B B Ti B B Ti Ti B B Ti B B Ti Ti B B Ti B B Ti Ti B B Ti B B Ti Ti B B Ti B B Ti Ti B B Ti B B Ti", "substrate_atoms": 110, "positions_from_the_learned_potential_A": [[-5.67, 5.81, 6.99], [-4.25, 7.26, 7.72], [-5.67, 7.26, 9.42], [-4.25, 5.81, 10.28], [-5.67, 5.81, 11.95], [-4.25, 7.26, 12.79], [-5.67, 7.26, 14.48], [-4.27, 5.82, 15.31], [-5.7, 5.82, 17.01], [-4.3, 7.21, 17.83], [-5.67, 8.71, 6.99], [-4.25, 10.17, 7.72], [-5.67, 10.17, 9.42], [-4.25, 8.71, 10.28], [-5.67, 8.71, 11.95], [-4.25, 10.17, 12.79], [-5.66, 10.16, 14.48], [-4.24, 8.71, 15.32], [-5.65, 8.72, 17.02], [-4.19, 10.09, 17.85], [-5.67, 11.62, 6.99], [-4.25, 13.07, 7.72], [-5.67, 13.07, 9.42], [-4.25, 11.62, 10.28], [-5.67, 11.62, 11.95], [-4.25, 13.07, 12.79], [-5.66, 13.07, 14.48], [-4.24, 11.62, 15.32], [-5.63, 11.6, 17.0], [-4.24, 13.08, 18.41], [-2.84, 2.9, 6.99], [-1.42, 4.36, 7.72], [-2.83, 4.36, 9.42], [-1.42, 2.9, 10.28], [-2.83, 2.9, 11.95], [-1.42, 4.36, 12.79], [-2.83, 4.36, 14.47], [-1.42, 2.89, 15.3], [-2.82, 2.91, 16.99], [-1.43, 4.36, 17.63], [-2.84, 5.81, 6.99], [-1.42, 7.26, 7.72], [-2.83, 7.26, 9.42], [-1.42, 5.81, 10.28], [-2.83, 5.81, 11.95], [-1.42, 7.26, 12.79], [-2.83, 7.27, 14.47], [-1.41, 5.81, 15.29], [-2.84, 5.81, 16.99], [-1.4, 7.26, 17.64], [-2.84, 8.71, 6.99], [-1.42, 10.17, 7.72], [-2.83, 10.17, 9.42], [-1.42, 8.71, 10.28], [-2.83, 8.71, 11.95], [-1.42, 10.17, 12.79], [-2.83, 10.17, 14.48], [-1.41, 8.73, 15.3], [-2.81, 8.71, 17.0], [-1.41, 10.24, 17.84], [-2.84, 11.62, 6.99], [-4.25, 4.36, 7.72], [-5.67, 4.36, 9.42], [-1.42, 11.62, 10.28], [-2.83, 11.62, 11.95], [-4.25, 4.36, 12.79], [-5.67, 4.36, 14.48], [-4.25, 2.91, 15.31], [-2.81, 11.65, 17.01], [-4.23, 4.39, 17.73], [2.83, 8.71, 6.99], [-7.09, 7.26, 7.72], [-0.0, 1.45, 9.42], [-7.09, 5.81, 10.28], [-0.0, 0.0, 11.95], [-7.08, 7.26, 12.79], [-0.0, 1.45, 14.48], [-7.1, 5.81, 15.33], [2.82, 8.68, 17.03], [-7.11, 7.36, 17.85], [-0.0, 2.9, 6.99], [1.41, 4.36, 7.72], [-0.0, 4.36, 9.42], [-7.09, 8.71, 10.28], [-0.0, 2.9, 11.95], [1.42, 4.36, 12.79], [0.0, 4.35, 14.47], [-7.09, 8.71, 15.32], [-0.01, 2.91, 17.0], [-7.01, 10.2, 17.79], [-0.0, 5.81, 6.99], [1.41, 7.26, 7.72], [-0.0, 7.26, 9.42], [1.41, 5.81, 10.28], [-0.0, 5.81, 11.95], [1.42, 7.26, 12.79], [0.0, 7.26, 14.47], [1.43, 5.8, 15.31], [0.01, 5.8, 17.0], [1.38, 7.24, 17.74], [-0.0, 8.71, 6.99], [-1.42, 1.45, 7.72], [-0.0, 10.17, 9.42], [1.41, 8.71, 10.28], [-0.0, 8.71, 11.95], [-1.42, 1.45, 12.79], [0.0, 10.17, 14.47], [1.41, 8.71, 15.31], [-0.01, 8.71, 16.99], [-1.4, 1.38, 17.84], [-1.98, 9.22, 31.41], [0.06, 10.19, 30.76], [-5.45, 3.9, 29.83], [-1.51, 10.67, 28.97], [-5.45, 3.89, 28.07], [-3.09, 11.16, 27.16], [-3.87, 3.41, 26.45], [0.06, 10.19, 24.67], [-1.99, 9.22, 23.97], [-1.52, 10.67, 23.05], [-3.56, 9.71, 22.14], [-1.5, 10.66, 21.27], [-3.85, 3.39, 20.48], [-3.08, 10.99, 19.54], [1.16, 8.25, 31.41], [-8.12, 6.32, 30.76], [-2.3, 2.93, 29.83], [-1.2, 0.99, 28.97], [-2.3, 2.93, 28.07], [0.06, 10.19, 27.16], [-0.73, 2.44, 26.45], [-8.12, 6.31, 24.67], [1.17, 8.25, 23.96], [-1.19, 0.99, 23.06], [-0.41, 8.74, 22.18], [-1.21, 1.0, 21.28], [-0.72, 2.47, 20.5], [0.05, 10.18, 19.54], [-4.19, 13.09, 31.41], [-4.97, 5.35, 30.76], [-7.65, 7.77, 29.83], [-6.55, 5.83, 28.97], [-7.65, 7.77, 28.07], [-8.12, 6.31, 27.16], [-6.08, 7.28, 26.45], [-4.97, 5.35, 24.67], [-4.19, 13.09, 23.94], [-6.55, 5.81, 23.01], [-5.75, 13.59, 22.12], [-6.53, 5.81, 21.2], [-6.03, 7.28, 20.5], [-8.13, 6.46, 19.55], [-3.87, 3.41, 31.41], [-1.83, 4.38, 30.76], [-4.5, 6.8, 29.83], [-3.4, 4.86, 28.97], [-4.5, 6.8, 28.07], [-4.97, 5.35, 27.16], [-2.93, 6.31, 26.45], [-1.83, 4.38, 24.67], [-3.88, 3.41, 23.96], [-3.41, 4.86, 23.05], [-5.45, 3.88, 22.11], [-3.41, 4.86, 21.27], [-2.9, 6.31, 20.47], [-4.86, 5.38, 19.53], [-0.72, 2.44, 31.41], [-7.18, 9.22, 30.76], [-1.35, 5.83, 29.83], [-0.25, 3.89, 28.97], [-1.35, 5.83, 28.07], [-1.83, 4.38, 27.16], [0.22, 5.35, 26.45], [-7.18, 9.22, 24.67], [-0.72, 2.44, 23.97], [-0.25, 3.9, 23.06], [-2.3, 2.92, 22.18], [-0.24, 3.91, 21.28], [0.19, 5.36, 20.47], [-1.83, 4.34, 19.61], [-6.08, 7.28, 31.41], [-4.03, 8.25, 30.76], [-6.7, 10.67, 29.83], [-5.6, 8.74, 28.97], [-6.71, 10.67, 28.07], [-7.18, 9.22, 27.16], [-5.13, 10.19, 26.45], [-4.03, 8.25, 24.67], [-6.08, 7.27, 23.95], [-5.6, 8.74, 23.07], [-7.64, 7.76, 22.14], [-5.6, 8.74, 21.3], [-5.17, 10.19, 20.49], [-7.14, 9.13, 19.59], [-2.93, 6.31, 31.41], [-0.88, 7.28, 30.76], [-3.56, 9.71, 29.83], [-2.46, 7.77, 28.97], [-3.56, 9.7, 28.07], [-4.03, 8.25, 27.16], [-1.98, 9.22, 26.45], [-0.88, 7.28, 24.67], [-2.93, 6.31, 23.97], [-2.46, 7.77, 23.06], [-4.49, 6.8, 22.16], [-2.46, 7.76, 21.28], [-1.98, 9.19, 20.5], [-4.08, 8.32, 19.59], [0.22, 5.35, 31.41], [-6.23, 12.13, 30.76], [-0.41, 8.74, 29.83], [0.69, 6.8, 28.97], [-0.41, 8.74, 28.07], [-0.88, 7.28, 27.16], [1.16, 8.25, 26.45], [-6.23, 12.12, 24.67], [0.22, 5.35, 23.97], [0.7, 6.8, 23.05], [-1.35, 5.83, 22.18], [0.7, 6.8, 21.27], [1.16, 8.28, 20.49], [-0.84, 7.34, 19.59], [-5.13, 10.19, 31.41], [-3.09, 11.16, 30.76], [-5.76, 13.58, 29.83], [-4.66, 11.64, 28.97], [-5.76, 13.58, 28.07], [-6.23, 12.12, 27.16], [-4.19, 13.09, 26.45], [-3.08, 11.16, 24.67], [-5.13, 10.2, 23.95], [-4.66, 11.66, 23.01], [-6.71, 10.67, 22.16], [-4.67, 11.66, 21.19], [-4.19, 13.09, 20.19], [-6.33, 12.15, 19.53]], "relaxed_positions_A": [[-5.67, 5.81, 6.99], [-4.25, 7.26, 7.72], [-5.67, 7.26, 9.42], [-4.25, 5.81, 10.28], [-5.67, 5.81, 11.95], [-4.25, 7.26, 12.79], [-5.67, 7.27, 14.47], [-4.25, 5.82, 15.31], [-5.7, 5.83, 16.99], [-4.31, 7.22, 17.78], [-5.67, 8.71, 6.99], [-4.25, 10.17, 7.72], [-5.67, 10.17, 9.42], [-4.25, 8.71, 10.28], [-5.67, 8.71, 11.95], [-4.25, 10.17, 12.79], [-5.66, 10.16, 14.47], [-4.23, 8.71, 15.32], [-5.66, 8.71, 16.99], [-4.19, 10.09, 17.82], [-5.67, 11.62, 6.99], [-4.25, 13.07, 7.72], [-5.67, 13.07, 9.42], [-4.25, 11.62, 10.28], [-5.67, 11.62, 11.95], [-4.25, 13.07, 12.79], [-5.66, 13.06, 14.47], [-4.24, 11.62, 15.33], [-5.64, 11.59, 16.99], [-4.25, 13.09, 18.49], [-2.84, 2.9, 6.99], [-1.42, 4.36, 7.72], [-2.83, 4.36, 9.42], [-1.42, 2.9, 10.28], [-2.83, 2.9, 11.95], [-1.42, 4.36, 12.79], [-2.83, 4.36, 14.47], [-1.42, 2.9, 15.3], [-2.82, 2.91, 16.98], [-1.44, 4.35, 17.64], [-2.84, 5.81, 6.99], [-1.42, 7.26, 7.72], [-2.83, 7.26, 9.42], [-1.42, 5.81, 10.28], [-2.83, 5.81, 11.95], [-1.42, 7.26, 12.79], [-2.83, 7.26, 14.47], [-1.42, 5.81, 15.31], [-2.85, 5.81, 16.99], [-1.4, 7.27, 17.65], [-2.84, 8.71, 6.99], [-1.42, 10.17, 7.72], [-2.83, 10.17, 9.42], [-1.42, 8.71, 10.28], [-2.83, 8.71, 11.95], [-1.42, 10.17, 12.79], [-2.83, 10.17, 14.47], [-1.41, 8.72, 15.29], [-2.82, 8.72, 16.99], [-1.4, 10.23, 17.79], [-2.84, 11.62, 6.99], [-4.25, 4.36, 7.72], [-5.67, 4.36, 9.42], [-1.42, 11.62, 10.28], [-2.83, 11.62, 11.95], [-4.25, 4.36, 12.79], [-5.67, 4.36, 14.47], [-4.24, 2.91, 15.29], [-2.79, 11.62, 16.98], [-4.27, 4.39, 17.7], [2.83, 8.71, 6.99], [-7.09, 7.26, 7.72], [-0.0, 1.45, 9.42], [-7.09, 5.81, 10.28], [0.0, 0.0, 11.95], [-7.08, 7.26, 12.79], [-0.0, 1.45, 14.47], [-7.1, 5.8, 15.33], [2.79, 8.71, 16.99], [-7.12, 7.34, 17.81], [-0.0, 2.9, 6.99], [1.41, 4.36, 7.72], [-0.0, 4.36, 9.42], [-7.09, 8.71, 10.28], [0.0, 2.9, 11.95], [1.42, 4.36, 12.79], [-0.0, 4.35, 14.47], [-7.1, 8.71, 15.31], [-0.0, 2.9, 16.99], [-7.03, 10.18, 17.74], [-0.0, 5.81, 6.99], [1.41, 7.26, 7.72], [-0.0, 7.26, 9.42], [1.41, 5.81, 10.28], [0.0, 5.81, 11.95], [1.42, 7.26, 12.79], [0.0, 7.25, 14.47], [1.42, 5.8, 15.31], [0.02, 5.8, 16.99], [1.42, 7.23, 17.71], [-0.0, 8.71, 6.99], [-1.42, 1.45, 7.72], [-0.0, 10.17, 9.42], [1.41, 8.71, 10.28], [0.0, 8.71, 11.95], [-1.42, 1.45, 12.79], [0.0, 10.17, 14.46], [1.41, 8.71, 15.29], [-0.01, 8.71, 16.98], [-1.42, 1.39, 17.79], [-1.99, 9.23, 31.41], [0.06, 10.2, 30.76], [-5.45, 3.9, 29.83], [-1.52, 10.68, 28.96], [-5.45, 3.9, 28.06], [-3.09, 11.16, 27.15], [-3.88, 3.42, 26.45], [0.06, 10.19, 24.67], [-1.99, 9.22, 23.95], [-1.52, 10.68, 23.03], [-3.57, 9.71, 22.13], [-1.51, 10.66, 21.26], [-3.85, 3.39, 20.43], [-3.1, 11.03, 19.54], [1.16, 8.26, 31.41], [-8.13, 6.32, 30.76], [-2.3, 2.93, 29.83], [-1.2, 1.0, 28.96], [-2.3, 2.93, 28.06], [0.06, 10.2, 27.15], [-0.73, 2.45, 26.45], [-8.13, 6.32, 24.67], [1.16, 8.26, 23.95], [-1.19, 1.0, 23.04], [-0.42, 8.75, 22.14], [-1.2, 1.02, 21.27], [-0.71, 2.48, 20.46], [0.06, 10.18, 19.55], [-4.19, 13.1, 31.41], [-4.98, 5.36, 30.76], [-7.65, 7.78, 29.83], [-6.55, 5.84, 28.96], [-7.65, 7.77, 28.06], [-8.13, 6.32, 27.15], [-6.08, 7.29, 26.45], [-4.98, 5.35, 24.67], [-4.19, 13.1, 23.93], [-6.55, 5.82, 23.0], [-5.76, 13.6, 22.11], [-6.54, 5.82, 21.21], [-6.05, 7.29, 20.47], [-8.11, 6.44, 19.55], [-3.88, 3.42, 31.41], [-1.83, 4.39, 30.76], [-4.51, 6.81, 29.83], [-3.4, 4.87, 28.96], [-4.51, 6.81, 28.06], [-4.98, 5.35, 27.15], [-2.93, 6.32, 26.45], [-1.83, 4.38, 24.67], [-3.88, 3.41, 23.95], [-3.41, 4.86, 23.03], [-5.46, 3.89, 22.1], [-3.42, 4.85, 21.26], [-2.91, 6.3, 20.43], [-4.9, 5.37, 19.55], [-0.73, 2.45, 31.41], [-7.18, 9.23, 30.76], [-1.36, 5.84, 29.83], [-0.26, 3.9, 28.96], [-1.36, 5.84, 28.06], [-1.83, 4.39, 27.15], [0.21, 5.35, 26.45], [-7.18, 9.23, 24.67], [-0.73, 2.45, 23.95], [-0.25, 3.91, 23.04], [-2.3, 2.92, 22.14], [-0.23, 3.92, 21.27], [0.19, 5.38, 20.43], [-1.82, 4.36, 19.62], [-6.08, 7.29, 31.41], [-4.04, 8.26, 30.76], [-6.71, 10.68, 29.83], [-5.61, 8.74, 28.96], [-6.71, 10.68, 28.06], [-7.18, 9.23, 27.15], [-5.14, 10.19, 26.45], [-4.03, 8.26, 24.67], [-6.08, 7.28, 23.94], [-5.61, 8.74, 23.06], [-7.64, 7.77, 22.13], [-5.61, 8.75, 21.3], [-5.17, 10.2, 20.46], [-7.12, 9.19, 19.6], [-2.93, 6.32, 31.41], [-0.89, 7.29, 30.76], [-3.56, 9.71, 29.83], [-2.46, 7.77, 28.96], [-3.56, 9.71, 28.06], [-4.04, 8.26, 27.15], [-1.99, 9.23, 26.45], [-0.89, 7.29, 24.67], [-2.94, 6.32, 23.95], [-2.47, 7.77, 23.04], [-4.5, 6.8, 22.15], [-2.48, 7.75, 21.27], [-2.0, 9.19, 20.46], [-4.11, 8.29, 19.6], [0.21, 5.35, 31.41], [-6.24, 12.13, 30.76], [-0.41, 8.74, 29.83], [0.69, 6.81, 28.96], [-0.41, 8.74, 28.06], [-0.89, 7.29, 27.15], [1.16, 8.26, 26.45], [-6.24, 12.13, 24.67], [0.22, 5.36, 23.95], [0.69, 6.81, 23.04], [-1.36, 5.84, 22.16], [0.69, 6.82, 21.27], [1.15, 8.29, 20.46], [-0.88, 7.32, 19.61], [-5.14, 10.2, 31.41], [-3.09, 11.16, 30.76], [-5.77, 13.59, 29.83], [-4.66, 11.65, 28.96], [-5.77, 13.58, 28.06], [-6.24, 12.13, 27.15], [-4.19, 13.1, 26.45], [-3.09, 11.16, 24.67], [-5.13, 10.21, 23.94], [-4.66, 11.67, 23.0], [-6.72, 10.69, 22.15], [-4.68, 11.67, 21.21], [-4.19, 13.1, 20.21], [-6.33, 12.18, 19.56]], "largest_force_eV_per_A": 0.05}, "run_times": ["structure search with the learned potential PET-MAD and D3 (236 atoms): 280 s on 16 vCPUs (AMD EPYC).", "r²SCAN+rVV10 relaxation of a slab in our DFT code, 3 runs (110 to 236 atoms): 144 to 452 s each on 16 vCPUs (Intel Xeon).", "r²SCAN+rVV10 single point of a slab in our DFT code (236 atoms): 232 s on 60 vCPUs (AMD EPYC).", "r²SCAN+rVV10 single point of a slab in our DFT code, 2 runs (110 to 126 atoms): 184 to 329 s each on 16 vCPUs (Intel Xeon)."]}